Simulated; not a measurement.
{"formula": "Sc3BO6", "space_group": "Cmc2_1", "property": "band gap", "method": {"name": "HSE06, without phonons or spin–orbit coupling, but for the values that name the coupling", "program": "dft"}, "notes": ["HSE06's band edges were sought on its k-mesh, at points where the ground state's bands lie at or near their edges, and where its own levels pointed to a narrower gap. So a place that symmetry doesn't fix is usually taken from those bands, and is only rough.", "Coordinates of k are in the reciprocal axes of the conventional cell."], "values": {"band_gap_eV": 5.63, "gap_type": "indirect, but nearly direct", "valence_top_at": "zone-boundary point k = (0, 1, 0)", "conduction_bottom_at": "near k = (0, 1, 0.16)", "least_direct_gap_eV": 5.64, "least_direct_gap_at": "zone-boundary point k = (0, 1, 0)", "band_gap_with_spin_orbit_eV": 5.63}, "structure": {"cell": {"a": 8.159, "b": 10.212, "c": 4.84}, "sites": [["Sc", "4a", 0, 0.1021, 0], ["Sc", "8b", 0.1903, 0.3933, 0.0569], ["B", "4a", 0, 0.3044, 0.6066], ["O", "4a", 0, 0.2942, 0.3001], ["O", "4a", 0, 0.4411, 0.72], ["O", "8b", 0.1447, 0.24, 0.742], ["O", "8b", 0.1617, 0.0198, 0.281]], "relaxed_in": "r²SCAN", "starting_structure": "a calculated one from the Alexandria database"}, "ground_state": {"method": "r²SCAN", "program": "dft", "energy_above_hull_meV_per_atom": 56, "band_gap_eV": 4.32, "magnetic_order": "none"}, "notes_on_the_results": {"notes": ["At their nearest, the two edges' k-points lie 0.21 Å⁻¹ apart.", "Spin–orbit coupling doesn't change the gap in r²SCAN on this structure, and so is taken not to change HSE06's."], "on_the_method": {"known_error": "In our tests on crystals other than halides to which it gave 4 to 6 eV, HSE06 missed 14 measured band gaps by 0.4 eV on average, nearly always too narrow, and 28 edges of absorption by as much, either way."}}, "run_times": {"this_property": ["HSE06 single point with band energies (20 atoms, 36 k-points, bands at 6 k-points): 27 s on 16 vCPUs (AMD EPYC).", "r²SCAN+SOC single point with band energies (20 atoms, 54 k-points, with a search for the band edges over many further k-points): 55 s on 16 vCPUs (Intel Xeon).", "Together these used 22 vCPU-minutes.", "Of these, the runs added for a study of the band edges with spin–orbit coupling (methods run: r²SCAN+SOC) used 15 vCPU-minutes.", "A calculation may also rest on runs that weren't added for it."]}}